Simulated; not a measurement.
{"title": "Al(CH₃)₂* → AlCH₃* + CH₃*, at two bonded surface atoms (Al–H and N–Al(CH₃)₂) on AlN(10-10)", "sort": "decomposition of an adsorbed fragment", "process": "epitaxy on AlN from the vapour, or its doping, pretreatment or contamination", "equation": "Al(CH₃)₂* → AlCH₃* + CH₃*", "surface": "AlN(10-10): the unreconstructed m-plane. It is clean but for the reacting site. The site is two bonded surface atoms (Al and N), of which the first bears H and the second Al(CH₃)₂. In the equation, * marks a group on the surface.", "series": [{"series": "decomposition of an adsorbed fragment, as the reaction changes (crystal: AlN; face: (10-10); cover of the other sites: none; site: two bonded surface atoms; group's atom: the anion; other atom's group: H)", "what_changes": "the reaction", "here": "Al(CH₃)₂* → AlCH₃* + CH₃*, at two bonded surface atoms (Al–H and N–Al(CH₃)₂)"}, {"series": "decomposition of an adsorbed fragment, as the crystal changes (reaction: Al(CH₃)₂* → AlCH₃* + CH₃*; face: (10-10); cover of the other sites: none; site: two bonded surface atoms; group's atom: the anion; other atom's group: H)", "what_changes": "the crystal", "here": "AlN, at two bonded surface atoms (Al–H and N–Al(CH₃)₂)"}], "method": {"slab": "The slab has 6 atomic layers, and was built at the bulk's r²SCAN+rVV10 lattice constants. Its lowest two layers are held, as is the underside's ending of H. The top's reconstruction and cover were chosen, and weren't tested against others. For this record DFT relaxed all but the 48 held atoms of the slab's 122 (Al₄₉C₂H₂₃N₄₈), in a periodic cell of 12.42 by 9.95 Å at 90° (1.23 nm²) that is 25 Å high. Any DFT that went into making the slab beforehand, as for its lattice constants, was done in our DFT code, another plane-wave PAW code.", "dft": "Plane-wave PAW DFT in VASP 6.6.1, with a cutoff of 500 eV, a 2×2 mesh of k-points shifted from Γ by 0.5 and 0.5 of a step, Gaussian smearing of 0.02 eV and a dipole correction. The PAW datasets are VASP's Al, C_GW_new, H_GW and N_GW_new, whose projectors are applied in real space on slabs. Structures were converged on r²SCAN+rVV10's own forces, to 0.03 eV/Å unless a doubt says otherwise, by our optimiser, in which a learned potential only chooses the next point. Each energy is then a single point from a fresh start, with its total moment held at a whole number. Where a closed shell on a slab had orbitals that polarise easily, or a narrow gap, a start with opposed moments was tried too, and a triplet if that won, if the gap was narrow or, in r²SCAN+rVV10, if one atom had filled and empty levels close together. A molecule with a small gap was tried at other total moments. Other methods began from r²SCAN+rVV10's moments, and on a slab kept an open shell's total. The lowest state is given, and that search can miss a lower one. The values in HSE06-D3(BJ), rev-vdW-DF2 and RPBE are such single points on r²SCAN+rVV10's structures, and not those methods' own minima or saddles. RPBE has no dispersion term, so can put a state that dispersion binds, as it does a large adsorbed molecule, far too high. Short launches in RPBE start each run, seed its spins, and print the charges of r²SCAN+rVV10's orbitals, which they then hold still. Their energies and forces, of which VASP can warn, aren't used.", "search": "Paths were searched with the potential PET-MAD (PET-MAD-S 1.6, learned from r²SCAN without spin), with D3(BJ) added. From 12 choices of reacting atoms it relaxed 104 poses with the bonds half made, tried to climb from 17 of them to saddles, and drove the bonds from 10 other starts, and found 7 paths, repeats included. The choices were of these sorts: the group's CH₃ moves to a surface Al atom that is three or more bonds from its site, and its Al atom bonds to a surface N atom that is two bonds from its site; the group's CH₃ moves to a surface Al atom that is three or more bonds from its site, and its Al atom bonds to a surface Al atom that is three or more bonds from its site; the group's CH₃ moves to a surface N atom that is two bonds from its site, and its Al atom bonds to a surface Al atom that is three or more bonds from its site; the group's CH₃ moves to a surface N atom that is two bonds from its site, and its Al atom bonds to a surface N atom that is two bonds from its site. 2 of the lowest paths were then tried in DFT. The record gives one that runs downhill from the gas if there is one, and otherwise the lowest, preferring those without side reactions. Each saddle has a negative curvature in DFT, and was followed down on both sides. A lower path, or another reaction altogether, may exist.", "zero_point_terms": "They are harmonic, from the vibrations of 19 atoms at and around the reacting bonds, with all the others held. Each is for r²SCAN+rVV10's own states, and needn't suit a method whose value is between others. DFT's are from central differences of 0.03 Å, which soften the turning of an X–H, so that a free H₂'s or HF's reads up to about 200i cm⁻¹. "}, "known_errors": ["This sort of step missed our check against measurements. Against a barrier that we estimated from the measured lifetime of SiH₃ on Si(001) and an assumed prefactor, with zero-point terms added and the lowest of our mechanisms, r²SCAN+rVV10 was 0.34 eV too low (36% of its size). On the same structures the error was 0.34 eV (37%) in HSE06-D3(BJ), 0.53 eV (56%) in rev-vdW-DF2, 0.40 eV (43%) in RPBE. These checks, and any counts of repeated searches, are from calculations in our DFT code, another code. On our DFT code's structures for 81 cases, VASP's barriers and energies differed from that code's by a mean 0.016 eV in r²SCAN+rVV10 (1.4% of their mean size), by 0.009 eV or less in HSE06-D3(BJ) and RPBE (under 1%), and by 0.031 eV in rev-vdW-DF2 (3%). In the 38 quickest of 64 cases that were repeated whole, r²SCAN+rVV10's values differed by a median 0.013 eV (1%). But three of those searches ended with another path or site, and had values up to fourfold, or 1.5 eV, apart.", "In 94 random steps of this kind, a second search with two to four times the tries found a path more than 0.1 eV lower, or one with no barrier, in 6, where barriers averaged 1.0 eV. Six slower ones hadn't ended, and neither search can find a mechanism that wasn't among its routes.", "In our DFT code, a finer k-mesh moved barriers and reaction energies by under 0.01 eV on average (under 1%), and by 0.17 eV at most.", "Energies are electronic ones, extrapolated to no smearing, with no zero-point, thermal or entropy terms and no spin–orbit coupling. They hold for this slab and coverage, and the slab's size wasn't varied for this case."], "reacting_bonds": {"site_and_mechanism": "the group's CH₃ moves to a surface Al atom that is three or more bonds from its site, and its Al atom bonds to a surface N atom that is two bonds from its site", "bonds_to_form": ["C115–Al10", "Al114–N7"], "bonds_to_break": ["Al114–C115"]}, "outcome": "Two saddles were found on the path.", "values": [{"quantity": "barrier", "definition": "The energy of saddle 1 less that of the surface before the step. It's the path's largest rise from a minimum to a later saddle.", "eV": {"r²SCAN+rVV10": 0.15, "HSE06-D3(BJ)": 0.16, "rev-vdW-DF2": 0.14, "RPBE": 0.21}, "agreement": "The slab's 3 methods with dispersion span 0.02 eV, or 13% of r²SCAN+rVV10's value.", "zero_point_term_to_add_eV": {"r²SCAN+rVV10": -0.03}}, {"quantity": "reverse barrier", "definition": "The energy of saddle 1 less that of the path's end. It's the largest such rise on the way back from the path's end.", "eV": {"r²SCAN+rVV10": 0.47, "HSE06-D3(BJ)": 0.47, "rev-vdW-DF2": 0.46, "RPBE": 0.51}, "agreement": "The slab's 3 methods with dispersion span 0.01 eV, or 2% of r²SCAN+rVV10's value.", "zero_point_term_to_add_eV": {"r²SCAN+rVV10": -0.02}}, {"quantity": "reaction energy", "definition": "The energy of the path's end less that of the surface before the step. It's negative where the step releases energy. The product is the minimum in which this path ends, and may not be the lowest.", "eV": {"r²SCAN+rVV10": -0.32, "HSE06-D3(BJ)": -0.31, "rev-vdW-DF2": -0.32, "RPBE": -0.3}, "agreement": "The slab's 3 methods with dispersion agree on the sign, and span 0.01 eV, or 3% of r²SCAN+rVV10's value. RPBE, without dispersion, has the same sign as r²SCAN+rVV10.", "zero_point_term_to_add_eV": {"r²SCAN+rVV10": -0.01}}, {"quantity": "reaction energy to the lowest product found", "definition": "The same equation's energy, to the lowest product of a separate search over sites and conformers, which a learned potential proposed and DFT relaxed. No path to that product was calculated. This case's series take this value. Its route or site, before it relaxed: the group's CH₃ moves to a surface Al atom that is three or more bonds from its site, and its Al atom bonds to a surface N atom that is two bonds from its site. In it Al1 is bonded to N21, N22, N5 and C115; N5 is bonded to Al26, Al25, Al1 and Al114; Al114 is bonded to H113, N6, C119 and N5; C115 is bonded to H117, H118, H116 and Al1.", "eV": {"r²SCAN+rVV10": -0.58, "HSE06-D3(BJ)": -0.59, "rev-vdW-DF2": -0.58, "RPBE": -0.51}, "agreement": "The slab's 3 methods with dispersion agree on the sign, and span 0.01 eV, or 2% of r²SCAN+rVV10's value. RPBE, without dispersion, has the same sign as r²SCAN+rVV10."}], "rate_constants": {"about": "log₁₀ of rates in s⁻¹ over one saddle at one site, by harmonic transition-state theory. Each takes its method's energies, and r²SCAN+rVV10's quantum vibrations of the atoms that the zero-point terms cover, with those under 50 cm⁻¹ raised to that. The spread is that of the methods with dispersion. It isn't the whole error, since tunnelling, other paths, anharmonic motion and the other atoms' entropy are left out. None is given where a barrier is too low for the theory, or from a molecule that the method binds by under 3kT. They haven't been checked against measurements, and aren't rates of growth or etching.", "tables": [{"of": "From the surface before the step over saddle 1.", "rates": [{"celsius": 1100, "log10_per_second": {"r²SCAN+rVV10": 11.8, "HSE06-D3(BJ)": 11.8, "rev-vdW-DF2": 11.9, "RPBE": 11.6}, "spread_in_decades": 0.1}, {"celsius": 1350, "log10_per_second": {"r²SCAN+rVV10": 11.9, "HSE06-D3(BJ)": 11.9, "rev-vdW-DF2": 12.0, "RPBE": 11.7}, "spread_in_decades": 0.1}, {"celsius": 1600, "log10_per_second": {"r²SCAN+rVV10": 12.0, "HSE06-D3(BJ)": 12.0, "rev-vdW-DF2": 12.0, "RPBE": 11.8}, "spread_in_decades": 0.0}]}, {"of": "Backwards from the path's end over saddle 1.", "rates": [{"celsius": 1100, "log10_per_second": {"r²SCAN+rVV10": 11.1, "HSE06-D3(BJ)": 11.1, "rev-vdW-DF2": 11.2, "RPBE": 11.0}, "spread_in_decades": 0.1}, {"celsius": 1350, "log10_per_second": {"r²SCAN+rVV10": 11.4, "HSE06-D3(BJ)": 11.4, "rev-vdW-DF2": 11.4, "RPBE": 11.3}, "spread_in_decades": 0.0}, {"celsius": 1600, "log10_per_second": {"r²SCAN+rVV10": 11.6, "HSE06-D3(BJ)": 11.6, "rev-vdW-DF2": 11.6, "RPBE": 11.5}, "spread_in_decades": 0.0}]}]}, "notes": ["Where two minima follow each other on the path, the saddle between them wasn't located. They can differ in conformation or in bonding.", "HSE06-D3(BJ)'s exact exchange is on VASP's coarser grid (PRECFOCK = Fast). "], "states": {"about": "All of these are r²SCAN+rVV10's, unless a key names another method. An atom's number is its place in the cell, and a bonded neighbour is any atom within about 1.3 times the sum of the covalent radii, which at a saddle can be a mere contact. Energies count from the surface before the step, with any arriving gas far away. An imaginary wavenumber is from DFT's curvature along a direction that the optimiser's model gave, so its size is roughly a lower limit. A slab's gap and edges are those of the whole thin slab at its k-points, surface states and underside included, so they aren't the material's own. Those points omit Γ, so they can overstate even the slab's gap, and serve only to compare states. The dipole is the whole cell's, and is positive where its positive end is on top. Bader's charges are from VASP's smooth valence density, in basins that critic2 found, and in tests lay up to 0.23 e from those of our DFT code (about 6% of Si's, and 10% of H's). ", "in_order": [{"state": "the surface before the step", "is": "a minimum", "energy_eV": 0.0, "lengths_Å": {"C115–Al10": 4.66, "Al114–N7": 3.69, "Al114–C115": 1.96}, "bonded_neighbours_Å": {"N7": "Al3 1.76, Al27 1.82, Al28 1.83", "Al10": "N14 1.75, N31 1.84, N30 1.84", "Al114": "H113 1.87, N6 1.91, C115 1.96, C119 1.96", "C115": "H116 1.09, H117 1.10, H118 1.10, Al114 1.96"}, "bader_charges_e": {"N7": -2.31, "Al10": 2.32, "Al114": 2.3, "C115": -0.63}, "gap_eV": {"r²SCAN+rVV10": 3.42, "HSE06-D3(BJ)": 4.21}, "band_edges_from_the_vacuum_eV": {"r²SCAN+rVV10": {"highest_filled": -6.14, "lowest_empty": -2.72}, "HSE06-D3(BJ)": {"highest_filled": -6.65, "lowest_empty": -2.44}}, "dipole_e_Å": 0.73}, {"state": "the path's start", "is": "a minimum", "energy_eV": 0.0, "lengths_Å": {"C115–Al10": 4.1, "Al114–N7": 3.67, "Al114–C115": 1.96}}, {"state": "saddle 1", "is": "a saddle", "energy_eV": 0.15, "lengths_Å": {"C115–Al10": 2.82, "Al114–N7": 3.39, "Al114–C115": 2.0}, "angles_deg": {"Al114–C115–Al10": 91, "C115–Al114–N7": 127}, "bonded_neighbours_Å": {"N7": "Al3 1.77, Al27 1.82, Al28 1.84", "Al10": "N14 1.76, N30 1.85, N31 1.86", "Al114": "N6 1.84, C119 1.94, C115 2.00", "C115": "H116 1.10, H117 1.10, H118 1.11, Al114 2.00"}, "bader_charges_e": {"N7": -2.31, "Al10": 2.36, "Al114": 2.29, "C115": -0.71}, "gap_eV": {"r²SCAN+rVV10": 3.32, "HSE06-D3(BJ)": 4.09}, "dipole_e_Å": 1.0, "other_bonds_since_the_reactants": "H113–Al114 parted"}, {"state": "intermediate 1", "is": "a minimum", "energy_eV": -0.04, "lengths_Å": {"C115–Al10": 2.24, "Al114–N7": 3.2, "Al114–C115": 2.04}, "other_bonds_since_the_reactants": "Al10–H118 formed, and H113–Al114 parted"}, {"state": "intermediate 2", "is": "a minimum", "energy_eV": -0.05, "lengths_Å": {"C115–Al10": 2.3, "Al114–N7": 2.17, "Al114–C115": 2.1}, "bonded_neighbours_Å": {"N7": "Al3 1.84, Al27 1.89, Al28 1.95, Al114 2.17", "Al10": "N14 1.78, N31 1.88, N30 1.89, H118 1.99, C115 2.30", "Al114": "N6 1.89, N7 2.17, C119 1.94, C115 2.10", "C115": "H116 1.10, H117 1.10, H118 1.11, Al114 2.10, Al10 2.30"}, "bader_charges_e": {"N7": -2.38, "Al10": 2.39, "Al114": 2.33, "C115": -0.93}, "gap_eV": {"r²SCAN+rVV10": 2.87, "HSE06-D3(BJ)": 3.66}, "dipole_e_Å": 0.91, "other_bonds_since_the_reactants": "Al10–H118 formed, and H113–Al114 parted"}, {"state": "saddle 2", "is": "a saddle", "energy_eV": 0.03, "lengths_Å": {"C115–Al10": 2.06, "Al114–N7": 2.05, "Al114–C115": 2.42}, "angles_deg": {"Al114–C115–Al10": 98, "C115–Al114–N7": 123}, "bonded_neighbours_Å": {"N7": "Al3 1.85, Al27 1.92, Al28 1.98, Al114 2.05", "Al10": "N14 1.80, N30 1.92, N31 1.93, C115 2.06", "Al114": "N6 1.87, N7 2.05, C119 1.94, C115 2.42", "C115": "H116 1.10, H118 1.10, H117 1.10, Al10 2.06, Al114 2.42"}, "bader_charges_e": {"N7": -2.39, "Al10": 2.39, "Al114": 2.33, "C115": -0.8}, "gap_eV": {"r²SCAN+rVV10": 2.63, "HSE06-D3(BJ)": 3.41}, "dipole_e_Å": 0.96, "other_bonds_since_the_reactants": "H113–Al114 parted"}, {"state": "the path's end", "is": "a minimum", "energy_eV": -0.32, "lengths_Å": {"C115–Al10": 1.97, "Al114–N7": 2.0, "Al114–C115": 3.36}, "bonded_neighbours_Å": {"N7": "Al3 1.83, Al27 1.93, Al28 1.98, Al114 2.00", "Al10": "N14 1.82, N30 1.95, N31 1.99, C115 1.97", "Al114": "H113 1.80, N6 1.91, N7 2.00, C119 1.93", "C115": "H116 1.09, H117 1.10, H118 1.10, Al10 1.97"}, "bader_charges_e": {"N7": -2.4, "Al10": 2.37, "Al114": 2.32, "C115": -0.63}, "gap_eV": {"r²SCAN+rVV10": 2.64, "HSE06-D3(BJ)": 3.4}, "dipole_e_Å": 0.84}]}, "structures": {"about": "Positions in Å of the reacting groups and the atoms that hold them, with the vacuum along +z. The slab is periodic in its plane, so two bonded atoms may be printed a cell apart. The minima and saddles are r²SCAN+rVV10's.", "the path's start": "Al3 7.75 2.58 13.52; N6 4.67 4.36 13.77; N7 7.76 4.34 13.70; Al10 4.65 7.59 13.50; N14 4.65 9.33 13.71; Al27 6.22 4.92 12.92; Al28 9.32 4.92 12.95; N30 3.11 6.82 12.88; N31 6.20 6.82 12.88; H113 4.49 2.43 15.43; Al114 4.67 4.29 15.67; C115 3.14 5.22 16.49; H116 2.17 4.91 16.12; H117 3.15 5.15 17.58; H118 3.25 6.29 16.26; C119 6.33 4.42 16.69", "saddle 1": "Al3 7.74 2.58 13.52; N6 4.69 4.35 13.72; N7 7.74 4.34 13.72; Al10 4.64 7.56 13.58; N14 4.65 9.31 13.71; Al27 6.24 4.92 12.86; Al28 9.31 4.92 12.96; N30 3.11 6.81 12.86; N31 6.19 6.82 12.89; H113 4.42 2.36 15.41; Al114 4.89 4.67 15.52; C115 3.97 6.36 16.05; H116 2.89 6.33 15.84; H117 4.08 6.48 17.14; H118 4.31 7.37 15.71; C119 6.18 4.03 16.83", "saddle 2": "Al3 7.70 2.56 13.51; N6 4.77 4.34 13.75; N7 7.57 4.37 13.87; Al10 4.73 7.48 13.80; N14 4.67 9.28 13.67; Al27 6.18 4.96 12.69; Al28 9.27 4.94 13.02; N30 3.15 6.80 12.93; N31 6.23 6.82 12.79; H113 4.86 2.12 15.36; Al114 5.98 4.64 15.14; C115 5.11 6.83 15.71; H116 4.44 6.15 16.27; H117 6.10 6.76 16.18; H118 4.81 7.83 16.07; C119 6.36 4.13 16.97", "the path's end": "Al3 7.72 2.47 13.46; N6 4.76 4.31 13.77; N7 7.58 4.25 13.86; Al10 4.64 7.58 13.88; N14 4.67 9.38 13.66; Al27 6.18 4.98 12.76; Al28 9.26 4.91 13.03; N30 3.14 6.83 12.90; N31 6.20 6.84 12.87; H113 5.60 2.42 15.23; Al114 6.06 4.16 15.16; C115 4.51 7.07 15.78; H116 4.11 6.08 16.03; H117 5.42 7.21 16.37; H118 3.80 7.80 16.19; C119 6.41 4.61 17.01"}, "run_times": ["relaxations with the learned potential PET-MAD and D3(BJ) (122 atoms): 81 s on 8 vCPUs (AMD EPYC).", "search for the step's paths with the learned potential PET-MAD and D3(BJ) (122 atoms): 4,062 s on 16 vCPUs (AMD EPYC).", "r²SCAN+rVV10 relaxation in VASP, with the learned potential PET-MAD choosing the steps, 4 runs (122 atoms): 405 to 792 s each on 32 vCPUs (AMD EPYC, Intel Xeon).", "r²SCAN+rVV10 single point in VASP, after a rough start in RPBE, 10 runs (122 atoms): 282 to 602 s each on 32 vCPUs (AMD EPYC, Intel Xeon).", "r²SCAN+rVV10 search for saddles and their ends in VASP, with the learned potential PET-MAD choosing the steps (122 atoms): 9,043 s on 32 vCPUs (AMD EPYC).", "rev-vdW-DF2 single point in VASP, after a rough start in RPBE, 6 runs (122 atoms): 296 to 357 s each on 16 vCPUs (AMD EPYC, Intel Xeon).", "RPBE single point in VASP, after a rough start in RPBE, 6 runs (122 atoms): 226 to 344 s each on 16 vCPUs (AMD EPYC, Intel Xeon).", "HSE06-D3(BJ) single point in VASP, after a rough start in RPBE, 6 runs (122 atoms): 1,347 to 2,659 s each on 32 vCPUs (AMD EPYC, Intel Xeon).", "r²SCAN+rVV10 force constants by finite differences in VASP, 5 runs (122 atoms): 9,785 to 18,452 s each on 32 vCPUs (AMD EPYC).", "search for the lowest product with the learned potential PET-MAD and D3(BJ) (122 atoms): 478 s on 16 vCPUs (AMD EPYC)."]}